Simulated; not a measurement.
{"material": "I4/mcm CuAl₂(211) on Pm-3m Ba₃SnO(100)", "family": "joints between two conductors", "design": {"substrate": "Ba3SnO", "film": "CuAl2", "fit": 1}, "method": "One abrupt interface between two stoichiometric slabs in vacuum, at 0 K, with the film strained to the substrate. Indices are on the axes of each space group's standard setting. Each crystal was relaxed beforehand in r²SCAN+rVV10 in VASP. The learned potential PET-MAD ranked its faces and endings, and with D3 chose the arrangement, and but for magnetic metals and some other magnets set the film's thinning and inner displacements and each slab's far face, which DFT holds as they are. r²SCAN+rVV10 in our DFT code (PAW, 480 eV, dipole correction) relaxed up to 6 Å on each side of the interface, and the same atoms of each slab alone, for up to three pairs of endings. The values are those of the pair with the highest work of separation less the cost of its two cuts, which is the potential's less what the bare slabs gain in DFT.", "check_against_measurements": {"summary": "The works were compared with published values for 30 pairs. The 6 pairs of solid elements, whose values rest on estimated surface energies, were 0.27 J/m² off (root mean square), but the 24 of a metal on a carbide, nitride or boride, mostly measured as liquid drops and then raised by 28% (the median by which the solid metals' calculated surface energies exceed their liquids' measured surface tensions), were 1.3 J/m² too high on average, and their differences hardly beat predicting none (1.15 against 1.26 J/m²). The work functions of 41 faces, nearly all of elements, were 0.31 eV off, and 0.11 eV too low on average. Works between other compounds, and the distance, are unchecked. About a fifth of the library was added after this comparison: most of its magnets, ordered alloys and semimetals, every crystal of over 24 atoms, and those with Pr, Nd or a noble gas.", "properties": {"work of separation": {"bar": "missed, with an error in a change of 1.18 J/m², against a bar of 0.45 and 1.44 for predicting no change", "least_change_taken_as_resolved": "1.45 J/m²"}, "contact potential": {"bar": "missed, with an error in a change of 0.41 eV, against a bar of 0.30 and 0.82 for predicting no change", "least_change_taken_as_resolved": "0.45 eV"}}}, "warnings": ["Nothing tests how far the two crystals would react in time, or whether this interface could be grown. Other faces, endings or oxygen contents can give very different values."], "caution": "Some of these results are doubtful; see the notes after them.", "substrate": {"formula": "Ba3SnO", "space_group": "Pm-3m", "lattice_lengths_A": [5.438, 5.438, 5.438], "face": "(100)", "cells_in_the_ending": 1, "outer_planes_before_relaxing": "Ba₂O, BaSn at 2.7 Å", "on_the_relaxed_bare_face": "each element's outermost atom lies at a depth of 0.0 Å for Ba, 0.2 Å for O and 2.6 Å for Sn", "bare_work_function_eV": 2.62}, "film": {"formula": "CuAl2", "space_group": "I4/mcm", "lattice_lengths_A": [5.99, 5.99, 4.791], "face": "(211)", "cells_in_the_ending": 1, "outer_planes_before_relaxing": "CuAl, Al₂ at 0.6 Å, CuAl at 1.1 Å, CuAl at 2.4 Å", "on_the_relaxed_bare_face": "each element's outermost atom lies at a depth of 0.0 Å for Cu and 0.4 Å for Al", "note": "The lattice lengths are the unstrained crystal's, and the bare levels the strained film's.", "bare_work_function_eV": 4.25}, "fit": "4 cells of CuAl₂(211) on 5 of Ba₃SnO(100), with [01-1] along [011], in 147.8 Å² and 195 atoms; the film is strained by +1.5% and −0.9% in the plane and −0.1% along its normal", "values": {"work_of_separation_J_per_m2": 1.46, "shortest_distance_across_A": 1.82, "contact_potential_eV": 1.63}, "standard_errors": {"work_of_separation_J_per_m2": 0.02, "contact_potential_eV": 0.2, "shortest_distance_across_A": 0.43}, "definitions": {"work_of_separation_J_per_m2": "The energy to part the interface into two relaxed slabs, with the film still strained.", "shortest_distance_across_A": "The shortest distance between an atom of the substrate and one of the film.", "contact_potential_eV": "The film's work function less the substrate's, on the bare faces that join.", "standard_errors": "Rough allowances for tied endings, a field in a slab, charge in r²SCAN's bands or a semimetal's gap on the k-mesh. They aren't statistical, and leave out the method's own error."}, "search": ["the learned potential PET-MAD, with D3's dispersion, relaxed 32 placings of 2 pairs of endings, and has a work of separation of 1.47 J/m² for this one", "Ba₃SnO ends, before relaxing and in one cell of its face, in Ba₂O, BaSn at 2.7 Å", "CuAl₂ ends, before relaxing and in one cell of its face, in CuAl, Al₂ at 0.6 Å, CuAl at 1.1 Å, CuAl at 2.4 Å"], "other_endings": ["in the same DFT with Ba₃SnO ending in BaSn, Ba₂O at 2.7 Å, which ranks 0.03 J/m² behind: contact potential +1.24 eV and work of separation 1.42 J/m², with a bare work function of 3.01 eV for Ba₃SnO and Al–Sn nearest across (its joined cell's furthest atom, of Cu, moved 1.81 Å; less sure, for a rearranged joined cell)", "another pair of endings ties with the first, in this ranking or in the potential's alone, so its values could have come first"], "bonding": "shortest distance across 1.82 Å (Al–O, the film's atom first); contacts within 1.17 times their covalent radii and 0.7 Å of both atoms' shortest: Al–O 0.7 per nm² at 1.82 Å, Cu–O 0.7 per nm² at 2.23 Å, Cu–Ba 6.8 per nm² at 3.10–3.86 Å, Al–Ba 13.5 per nm² at 3.32–3.91 Å", "structure": {"cell_A": [[5.438, 5.438, 0.0], [-16.313, 10.876, 0.0], [0.0, 0.0, 40.32]], "symbols": "Ba Sn Ba Ba O Ba Sn Ba Ba O Ba Sn Ba Ba O Ba Sn Ba Ba O Ba Sn Ba Ba O Ba Sn Ba Ba O Ba Sn Ba Ba O Ba Sn Ba Ba O Ba Sn Ba Ba O Ba Sn Ba Ba O Ba Sn Ba Ba O Ba Sn Ba Ba O Ba Sn Ba Ba O Ba Sn Ba Ba O Ba Sn Ba Ba O Cu Al Al Al Al Cu Cu Al Al Al Al Cu Cu Al Al Al Al Cu Cu Al Al Al Al Cu Cu Al Al Al Al Cu Cu Al Al Al Al Cu Cu Al Al Al Al Cu Cu Al Al Al Al Cu Cu Al Al Al Al Cu Cu Al Al Al Al Cu Cu Al Al Al Al Cu Cu Al Al Al Al Cu Cu Al Al Al Al Cu Cu Al Al Al Al Cu Cu Al Al Al Al Cu Cu Al Al Al Al Cu Cu Al Al Al Al Cu Cu Al Al Al Al Cu Cu Al Al Al Al Cu Cu Al Al Al Al Cu", "substrate_atoms": 75, "positions_from_the_learned_potential_A": [[-8.17, 13.6, 6.82], [-10.89, 10.89, 7.29], [-10.88, 13.6, 9.71], [-8.16, 10.88, 9.71], [-8.17, 13.6, 9.56], [-8.16, 13.59, 12.42], [-10.88, 10.88, 12.42], [-10.88, 13.59, 15.14], [-8.16, 10.88, 15.14], [-8.16, 13.59, 15.14], [-8.12, 13.63, 17.86], [-10.87, 10.9, 17.79], [-11.19, 13.16, 20.58], [-7.64, 11.18, 20.67], [-7.87, 13.67, 20.32], [-2.73, 8.16, 6.82], [-5.45, 5.45, 7.29], [-5.44, 8.17, 9.71], [-2.73, 5.44, 9.71], [-2.74, 8.16, 9.56], [-2.72, 8.16, 12.42], [-5.44, 5.44, 12.42], [-5.44, 8.16, 15.14], [-2.72, 5.44, 15.14], [-2.72, 8.16, 15.14], [-2.69, 8.21, 17.85], [-5.39, 5.46, 17.95], [-5.45, 8.3, 20.52], [-2.85, 5.43, 20.7], [-2.53, 8.18, 21.01], [-8.17, 8.16, 6.82], [-5.45, 10.89, 7.29], [-10.88, 8.17, 9.71], [-8.16, 5.44, 9.71], [-8.17, 8.16, 9.56], [-8.16, 8.16, 12.42], [-5.44, 10.88, 12.42], [-10.88, 8.16, 15.14], [-2.72, 10.88, 15.14], [-8.16, 8.16, 15.14], [-8.23, 8.24, 17.85], [-5.3, 10.88, 17.87], [-10.68, 8.75, 20.75], [-8.07, 5.72, 20.75], [-8.0, 8.34, 20.31], [2.71, 2.72, 6.82], [-0.01, 0.01, 7.29], [-0.0, 2.73, 9.71], [-13.6, 10.88, 9.71], [2.7, 2.73, 9.56], [2.72, 2.72, 12.42], [0.0, 0.0, 12.42], [0.0, 2.72, 15.14], [-13.59, 10.88, 15.14], [2.72, 2.72, 15.14], [2.53, 2.56, 17.86], [5.29, 5.35, 17.95], [-0.15, 2.54, 20.93], [-14.1, 10.59, 20.77], [-13.7, 13.44, 20.32], [-2.73, 2.72, 6.82], [-0.01, 5.45, 7.29], [-0.0, 8.17, 9.71], [2.71, 5.44, 9.71], [-2.74, 2.73, 9.56], [-2.72, 2.72, 12.42], [0.0, 5.44, 12.42], [0.0, 8.16, 15.14], [2.72, 5.44, 15.14], [-2.72, 2.72, 15.14], [-2.61, 2.67, 17.93], [-0.09, 5.42, 17.95], [0.09, 8.06, 20.44], [2.62, 5.15, 20.68], [-2.76, 2.75, 20.61], [4.94, 5.11, 33.5], [0.9, 3.72, 33.13], [-12.54, 13.93, 32.94], [-1.47, 2.02, 33.05], [-15.01, 11.95, 32.74], [2.73, 5.3, 32.5], [-12.96, 12.14, 31.25], [4.78, 5.31, 31.01], [-0.51, 3.08, 30.72], [2.3, 3.53, 30.6], [2.49, 6.79, 30.36], [1.24, 1.28, 30.12], [-0.85, 1.31, 28.93], [-12.97, 12.13, 28.71], [3.5, 4.48, 28.42], [-15.46, 10.4, 28.32], [1.04, 2.76, 28.04], [2.47, 6.8, 27.79], [-13.14, 13.6, 26.6], [-0.84, 1.38, 26.39], [-14.2, 11.34, 26.16], [2.15, 4.99, 26.09], [-11.27, 15.1, 25.7], [1.07, 2.77, 25.5], [-1.03, 2.81, 24.27], [-13.23, 13.85, 23.91], [3.25, 6.07, 23.89], [0.71, 0.96, 23.89], [0.75, 4.55, 23.71], [-11.35, 15.26, 23.16], [-8.65, 11.91, 33.5], [-12.7, 10.51, 33.13], [-9.82, 9.85, 32.94], [-9.62, 14.26, 33.05], [-6.86, 13.31, 32.74], [-10.86, 12.1, 32.5], [-10.24, 8.06, 31.25], [-8.81, 12.1, 31.01], [-14.1, 9.87, 30.72], [-11.29, 10.33, 30.6], [-11.1, 13.58, 30.36], [-6.92, 13.52, 30.12], [-9.0, 13.54, 28.93], [-10.25, 8.05, 28.71], [-10.09, 11.28, 28.42], [-7.3, 11.76, 28.32], [-12.57, 9.55, 28.05], [-11.09, 13.59, 27.8], [-10.46, 9.45, 26.67], [-8.99, 13.56, 26.38], [-6.1, 12.62, 26.09], [-11.42, 11.75, 26.09], [-8.61, 10.92, 25.81], [-12.54, 9.5, 25.51], [-9.12, 15.07, 24.22], [-10.44, 9.2, 24.19], [-10.42, 13.0, 23.88], [-7.59, 13.07, 23.81], [-12.45, 11.14, 23.64], [-9.04, 10.99, 23.37], [-5.93, 7.83, 33.5], [-4.54, 11.87, 33.13], [-7.11, 5.77, 32.94], [-6.9, 10.18, 33.05], [-4.14, 9.23, 32.74], [-8.14, 8.02, 32.5], [-2.08, 9.42, 31.25], [-6.09, 8.03, 31.01], [-5.95, 11.23, 30.72], [-8.57, 6.25, 30.6], [-8.39, 9.51, 30.36], [-4.2, 9.44, 30.12], [-6.28, 9.46, 28.93], [-2.09, 9.41, 28.71], [-7.37, 7.2, 28.42], [-4.58, 7.68, 28.32], [-4.44, 10.9, 28.02], [-8.38, 9.47, 27.83], [-7.76, 5.4, 26.64], [-6.31, 9.4, 26.4], [-3.38, 8.58, 26.11], [-8.75, 7.65, 25.99], [-5.88, 6.81, 25.71], [-4.47, 10.82, 25.5], [-6.7, 10.74, 24.22], [-7.8, 5.33, 24.12], [-7.84, 8.53, 23.55], [-4.94, 9.01, 23.86], [-4.8, 12.05, 23.37], [-6.06, 6.82, 23.23], [-3.21, 3.76, 33.5], [-1.82, 7.8, 33.13], [1.05, 7.13, 32.94], [-4.18, 6.1, 33.05], [-1.42, 5.15, 32.74], [-5.42, 3.94, 32.5], [0.64, 5.34, 31.25], [-3.37, 3.95, 31.01], [-3.23, 7.16, 30.72], [-0.42, 7.61, 30.6], [-5.67, 5.43, 30.36], [-1.48, 5.36, 30.12], [-3.57, 5.38, 28.93], [0.63, 5.33, 28.71], [-4.65, 3.12, 28.42], [-1.87, 3.6, 28.32], [-1.69, 6.82, 27.99], [-5.66, 5.4, 27.79], [0.41, 6.83, 26.52], [-3.56, 5.39, 26.37], [-0.66, 4.56, 26.17], [-0.56, 9.11, 25.92], [-3.16, 2.8, 25.61], [-1.72, 6.86, 25.39], [-3.84, 6.79, 24.19], [0.24, 7.26, 23.87], [-5.06, 4.57, 23.5], [-2.22, 4.91, 23.94], [-2.37, 8.29, 22.82], [-3.13, 2.82, 22.84]], "relaxed_positions_A": [[-8.17, 13.6, 6.82], [-10.89, 10.89, 7.29], [-10.88, 13.6, 9.71], [-8.16, 10.88, 9.71], [-8.17, 13.6, 9.56], [-8.16, 13.59, 12.42], [-10.88, 10.88, 12.42], [-10.88, 13.59, 15.14], [-8.16, 10.88, 15.14], [-8.16, 13.59, 15.14], [-8.15, 13.6, 17.86], [-10.88, 10.89, 17.75], [-11.24, 13.17, 20.57], [-7.71, 11.12, 20.71], [-7.89, 13.64, 20.32], [-2.73, 8.16, 6.82], [-5.45, 5.45, 7.29], [-5.44, 8.17, 9.71], [-2.73, 5.44, 9.71], [-2.74, 8.16, 9.56], [-2.72, 8.16, 12.42], [-5.44, 5.44, 12.42], [-5.44, 8.16, 15.14], [-2.72, 5.44, 15.14], [-2.72, 8.16, 15.14], [-2.69, 8.19, 17.87], [-5.38, 5.47, 17.91], [-5.45, 8.31, 20.5], [-2.83, 5.42, 20.73], [-2.52, 8.17, 21.0], [-8.17, 8.16, 6.82], [-5.45, 10.89, 7.29], [-10.88, 8.17, 9.71], [-8.16, 5.44, 9.71], [-8.17, 8.16, 9.56], [-8.16, 8.16, 12.42], [-5.44, 10.88, 12.42], [-10.88, 8.16, 15.14], [-2.72, 10.88, 15.14], [-8.16, 8.16, 15.14], [-8.22, 8.25, 17.82], [-5.34, 10.89, 17.82], [-10.72, 8.68, 20.69], [-8.06, 5.73, 20.68], [-8.0, 8.35, 20.27], [2.71, 2.72, 6.82], [-0.01, 0.01, 7.29], [-0.0, 2.73, 9.71], [-13.6, 10.88, 9.71], [2.7, 2.73, 9.56], [2.72, 2.72, 12.42], [0.0, 0.0, 12.42], [0.0, 2.72, 15.14], [-13.59, 10.88, 15.14], [2.72, 2.72, 15.14], [2.53, 2.62, 17.86], [5.31, 5.37, 17.88], [-0.08, 2.58, 20.95], [-14.09, 10.58, 20.77], [-13.75, 13.45, 20.31], [-2.73, 2.72, 6.82], [-0.01, 5.45, 7.29], [-0.0, 8.17, 9.71], [2.71, 5.44, 9.71], [-2.74, 2.73, 9.56], [-2.72, 2.72, 12.42], [0.0, 5.44, 12.42], [0.0, 8.16, 15.14], [2.72, 5.44, 15.14], [-2.72, 2.72, 15.14], [-2.6, 2.69, 17.94], [-0.06, 5.44, 17.92], [0.09, 8.12, 20.44], [2.64, 5.23, 20.68], [-2.74, 2.73, 20.63], [4.9, 5.13, 33.5], [0.85, 3.73, 33.13], [-12.59, 13.94, 32.94], [-1.51, 2.04, 33.05], [-15.06, 11.96, 32.74], [2.69, 5.31, 32.5], [-13.0, 12.15, 31.25], [4.74, 5.32, 31.0], [-0.55, 3.09, 30.72], [2.26, 3.55, 30.6], [2.45, 6.8, 30.36], [1.2, 1.29, 30.11], [-0.89, 1.32, 28.93], [-13.01, 12.14, 28.71], [3.46, 4.49, 28.42], [-15.5, 10.41, 28.32], [1.02, 2.77, 28.02], [2.43, 6.81, 27.8], [-13.15, 13.61, 26.56], [-0.86, 1.4, 26.41], [-14.2, 11.32, 26.15], [2.12, 5.0, 26.08], [-11.29, 15.12, 25.7], [1.08, 2.77, 25.44], [-1.04, 2.81, 24.29], [-13.16, 13.8, 23.91], [3.29, 6.04, 23.93], [0.63, 0.93, 23.93], [0.76, 4.57, 23.68], [-11.32, 15.25, 23.13], [-8.69, 11.93, 33.5], [-12.74, 10.53, 33.13], [-9.87, 9.86, 32.94], [-9.66, 14.27, 33.05], [-6.9, 13.32, 32.74], [-10.9, 12.11, 32.5], [-10.28, 8.08, 31.25], [-8.85, 12.12, 31.0], [-14.14, 9.89, 30.72], [-11.33, 10.34, 30.6], [-11.15, 13.6, 30.36], [-6.96, 13.53, 30.11], [-9.05, 13.55, 28.93], [-10.29, 8.07, 28.71], [-10.13, 11.29, 28.42], [-7.35, 11.77, 28.32], [-12.59, 9.56, 28.02], [-11.13, 13.6, 27.8], [-10.47, 9.47, 26.65], [-9.0, 13.64, 26.4], [-6.13, 12.6, 26.1], [-11.42, 11.79, 26.04], [-8.61, 10.97, 25.86], [-12.5, 9.51, 25.43], [-9.08, 15.12, 24.21], [-10.35, 8.98, 24.19], [-10.35, 13.09, 23.89], [-7.6, 13.03, 23.84], [-12.05, 11.07, 23.48], [-9.17, 10.97, 23.44], [-5.97, 7.85, 33.5], [-4.58, 11.89, 33.13], [-7.15, 5.79, 32.94], [-6.95, 10.2, 33.05], [-4.18, 9.24, 32.74], [-8.18, 8.03, 32.5], [-2.13, 9.44, 31.25], [-6.13, 8.04, 31.0], [-5.99, 11.25, 30.72], [-8.61, 6.26, 30.6], [-8.43, 9.52, 30.36], [-4.24, 9.45, 30.11], [-6.33, 9.48, 28.93], [-2.13, 9.42, 28.71], [-7.41, 7.21, 28.42], [-4.63, 7.7, 28.32], [-4.48, 10.89, 28.0], [-8.42, 9.47, 27.84], [-7.79, 5.38, 26.61], [-6.34, 9.39, 26.41], [-3.42, 8.58, 26.09], [-8.77, 7.63, 26.03], [-5.92, 6.81, 25.68], [-4.51, 10.83, 25.47], [-6.77, 10.72, 24.26], [-7.82, 5.33, 24.08], [-7.73, 8.44, 23.7], [-4.98, 9.02, 23.84], [-4.87, 11.88, 23.23], [-6.02, 6.76, 23.17], [-3.26, 3.77, 33.5], [-1.86, 7.81, 33.13], [1.01, 7.14, 32.94], [-4.23, 6.12, 33.05], [-1.46, 5.17, 32.74], [-5.47, 3.95, 32.5], [0.59, 5.36, 31.25], [-3.42, 3.96, 31.0], [-3.27, 7.17, 30.72], [-0.46, 7.62, 30.6], [-5.71, 5.44, 30.36], [-1.52, 5.37, 30.11], [-3.61, 5.4, 28.93], [0.59, 5.35, 28.71], [-4.7, 3.13, 28.42], [-1.91, 3.62, 28.32], [-1.72, 6.83, 27.98], [-5.7, 5.41, 27.79], [0.38, 6.84, 26.51], [-3.6, 5.41, 26.37], [-0.68, 4.55, 26.16], [-0.58, 9.13, 25.9], [-3.17, 2.82, 25.62], [-1.73, 6.87, 25.37], [-3.83, 6.8, 24.19], [0.26, 7.27, 23.88], [-4.98, 4.56, 23.53], [-2.22, 4.91, 23.95], [-2.41, 8.31, 22.81], [-3.09, 2.8, 22.83]], "largest_force_eV_per_A": 0.064}, "notes_on_the_results": {"warnings": ["Ba₃SnO has few states at its Fermi level, which its faces, strain or doping can therefore move, and it's calculated without spin–orbit coupling."]}, "run_times": ["structure search with the learned potential PET-MAD and D3 (195 atoms): 233 s on 16 vCPUs (Intel Xeon).", "r²SCAN+rVV10 relaxation of a slab in our DFT code, 3 runs (75 to 195 atoms): 383 to 2,937 s each on 16 vCPUs (AMD EPYC).", "r²SCAN+rVV10 single point of a slab in our DFT code (195 atoms): 4,232 s on 60 vCPUs (Intel Xeon).", "r²SCAN+rVV10 single point of a slab in our DFT code, 2 runs (75 atoms): 1,329 to 2,106 s each on 16 vCPUs (AMD EPYC).", "r²SCAN+rVV10 relaxation of a slab in our DFT code, 2 runs (120 to 195 atoms): 166 to 575 s each on 16 vCPUs (AMD EPYC).", "r²SCAN+rVV10 single point of a slab in our DFT code (120 atoms): 293 s on 16 vCPUs (AMD EPYC).", "r²SCAN+rVV10 single point of a slab in our DFT code (195 atoms): 805 s on 60 vCPUs (Intel Xeon)."]}